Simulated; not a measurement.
{"formula": "Ca2Pd6As2P3", "space_group": "I4/mmm", "property": "orbital make-up of the electronic states", "method": {"name": "r²SCAN, with Löwdin's projections of the states", "program": "our DFT code", "known_error": "In our tests on 61 crystals, our DFT code and VASP agreed within 0.05 eV on a centre and 1 point on a share nine times in ten, but another choice of orbitals often changes a share by 10 to 60% of itself, and typically moves a centre by 0.1 eV, or by 0.3 for an early metal's d and 0.7 for a metal's p."}, "notes": ["Our DFT code projects the states on free atoms' orbitals, made orthogonal by Löwdin's method, and our own script averages over energy, so counts and shares are approximate.", "A shell's centre is the mean energy of the middle 80% of its filled states, over all its element's atoms, and its marks are the means around their 10% and 90% points. Its count includes its share of the bonds, so a formally empty shell has one too.", "Energies are from the Fermi level, and states are counted down to −12 eV, or −17 for As 4s, As 4p and P 3p. A shell may have gaps between its marks, so its centre is a mean and needn't be a level. Weight in a distant band can pull a mark far out, and the centre too.", "Densities of states are of both spins, and are converged to about 5%, except beside narrow peaks and in dips. Those at the Fermi level are averaged over about 0.1 eV, so beside a steep edge they take in its tail.", "The rest of the states lies in shells that aren't named, such as most elements' outer s, or in no orbital, as between the atoms. Most metals' empty p shells aren't projected on, so their neighbours' counts and shares take in part of that weight.", "The empty d shell of Ca is projected on for the shares, and not for the counts.", "The d shell of Ca is wide enough to take in part of the neighbours' states, so its weight at the Fermi level can be too high."], "values": {"filled_shells": {"Pd 4d": {"electrons_per_atom": 9.3, "centre_eV": -3.51, "lower_mark_eV": -5.6, "upper_mark_eV": -1.5}, "As 4s": {"electrons_per_atom": 1.6, "centre_eV": -11.99, "lower_mark_eV": -13.6, "upper_mark_eV": -5.1}, "As 4p": {"electrons_per_atom": 3.8, "centre_eV": -4.36, "lower_mark_eV": -7.2, "upper_mark_eV": -0.8}, "P 3p": {"electrons_per_atom": 3.8, "centre_eV": -4.63, "lower_mark_eV": -6.8, "upper_mark_eV": -0.7}}, "states_at_the_fermi_level_per_eV_per_atom": 0.4, "mean_states_per_eV_per_atom_in_ranges_from_the_fermi_level": {"−1.5 to 0 eV": 0.52, "−0.3 to 0 eV": 0.46, "0 to 0.3 eV": 0.36, "0 to 1.5 eV": 0.31}, "shares_at_the_fermi_level_percent": {"Pd 4d": 41, "P 3p": 24, "As 4p": 13, "Ca 3d": 8, "As 4s": 2, "the rest": 11}, "states_at_the_fermi_level_per_eV_per_atom_of_its_element": {"Ca 3d": 0.22, "Pd 4d": 0.36, "As 4s": 0.053, "As 4p": 0.34, "P 3p": 0.42}}, "structure": {"cell": {"a": 4.157, "c": 25.778}, "sites": [["Ca", "4e", 0, 0, 0.1553], ["Pd", "4d", 0, 0.5, 0.25], ["Pd", "8g", 0, 0.5, 0.0534], ["As", "4e", 0, 0, 0.3904], ["P", "2a", 0, 0, 0], ["P", "4e", 0, 0, 0.301]], "relaxed_in": "r²SCAN", "starting_structure": "a calculated one, made by putting other elements into a structure from the Materials Project or the Crystallography Open Database and relaxing it with the learned potential PET-OMat"}, "ground_state": {"method": "r²SCAN", "program": "our DFT code", "energy_above_hull_meV_per_atom": 50, "magnetic_order": "none"}, "notes_on_the_results": {"notes": ["Within 1.5 eV of the Fermi level the density of states, per eV and atom and averaged over about 0.1 eV, is highest (0.78) at −0.50 eV. It stays above half of that from −0.78 to +0.03 eV. Within 1.5 eV of the Fermi level it is lowest (0.25) at the upper end of that range."]}, "run_times": {"this_property": ["Our DFT code, r²SCAN single point with density of states, 2 runs (13 atoms, 9×9×9 k-mesh, 16×16×16 k-mesh for the density of states): 47 to 55 s each on 16 vCPUs (AMD EPYC).", "Of these, the runs added for the analysis of the shells (methods run: r²SCAN) used 15 vCPU-minutes.", "Of these, the runs added for the analysis of the Fermi level (methods run: r²SCAN) used 13 vCPU-minutes.", "A calculation may also rest on runs that weren't added for it."]}}